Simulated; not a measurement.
{"formula": "Sr2TiO4", "space_group": "I4/mmm", "property": "the electronic and static permittivities, Born charges and optical vibrations at Γ", "method": {"name": "the dielectric response, starting from the crystal as relaxed in PBEsol", "program": "our DFT code", "run_in": "PBEsol", "as_run": ["Our DFT code calculated the response to a field and the vibrations at Γ by perturbation theory in PBEsol, for the relaxed crystal."], "by_quantity": ["birefringence: PBEsol, of the electrons alone, at long wavelengths; in size", "refractive index: PBEsol, of the electrons alone, at long wavelengths"], "in_general": "Perturbation theory gives the electronic permittivity and, except in most magnets, the Born charges. Where it can't take the ground state's functional, another stands in. Harmonic vibrations give the ions' part. Against measurements, r²SCAN's electronic permittivity was typically 5% off (HSE06's 2%), at worst 31% high or 66% low, and the top frequency 3%. Across 120 crystals, r²SCAN's static permittivity was typically 4% off below 20, and 21% above. Our DFT code gives the electrons' response and force constants. A repeat uses VASP. Our own scripts take slopes where runs give only forces or Berry phases, impose symmetry and sum rules, find the modes, and apply Gonze and Lee's formulas."}, "notes": ["Our DFT code calculated the response to a field and the vibrations at Γ by perturbation theory in PBEsol, for the relaxed crystal."], "structure": {"cell": {"a": 3.872, "c": 12.489}, "sites": [["Sr", "4e", 0, 0, 0.3549], ["Ti", "2a", 0, 0, 0], ["O", "4c", 0, 0.5, 0], ["O", "4e", 0, 0, 0.1586]], "relaxed_in": "PBEsol", "starting_structure": "a measured one from the Crystallography Open Database"}, "values": {"electronic_permittivity": 5.03, "static_permittivity": 64.5, "refractive_index": 2.242, "birefringence": 0.066, "lowest_optical_vibration_at_Γ_in_cm⁻¹": 113, "highest_vibration_at_Γ_without_the_longitudinal_shift_in_cm⁻¹": 558, "highest_vibration_at_Γ_with_the_longitudinal_shift_in_cm⁻¹": 724}, "notes_on_the_results": {"notes": ["Electronic permittivity ε∞, with the ions held: 5.13 in the plane of a and b and 4.83 along c, with a mean of 5.03. Well below the gap and above the vibrations, the mean gives a refractive index of 2.242, and the birefringence is 0.066, with the lower index for a field along c.", "Born charges in e, as means over directions: Sr +2.49, Ti +6.38 (principal values +5.17, +6.99 and +6.99), O1 −3.03 (principal values −5.52, −2.04 and −1.53), O2 −2.65 (principal values −3.77, −2.09 and −2.09).", "Static permittivity, with the ions free and the cell held: 86.9 in the plane of a and b and 19.8 along c, with a mean of 64.5. Of the 59.5 that the ions add to the mean, 43.4 comes from the vibration at 125 cm⁻¹ (kinetic energy 78% O and 21% Sr) and 8.03 from that at 187 cm⁻¹ (82% Ti and 16% Sr). The polar vibrations' mean frequency, weighted by what each adds and taken over inverse squares, is 138 cm⁻¹.", "Optical vibrations at Γ, without the longitudinal shift, in cm⁻¹: 113 (×2), 125* (×2), 187* (×2), 202, 212*, 227* (×2), 267 (×2), 301, 349*, 478*, 548* (×2), 558. Those marked * are infrared-active. The lowest one's kinetic energy is 99% Sr, and the highest one's 100% O. With the field that a long polar wave brings, the highest frequency in any direction is 724 cm⁻¹, and that vibration's kinetic energy is 81% O and 17% Ti."]}, "run_times": {"this_calculation": ["Our DFT code, PBEsol DFPT Γ-point phonons, permittivity and Born charges with their ground state (7 atoms, 147 k-points, 256-point k-mesh for the field's response in a reduced basis): 3.4 min on 4 vCPUs (Intel Xeon)."]}}